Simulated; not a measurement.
{"material": "amorphous SiO₂/largely crystalline HfO₂ with an oxide layer of 75% Ta and 25% Ba", "family": "dipole layers between amorphous silica and largely crystalline hafnia", "design": {"dopant": "Ta", "codopant": "Ba", "share": 25}, "added_cations_1e14_per_cm2": {"Ba": 1.81, "Ta": 5.44}, "method": "Learned potentials made this structure. NEP89 quenched the two films, and PET-MAD relaxed them, and then, with every mass set to 25 u, melted the middle of the stack at 5000 K, held it at 3200 K for 4.5 ps, cooled it to 1400 K in 9 ps and then to 100 K, and relaxed it. r²SCAN at 500 eV (PAW, Γ point, dipole correction) then relaxed it for up to 12 steps, towards 0.12 eV/Å. Atoms tagged 0 stayed where the potentials put them, and those tagged 2 moved as one body. The undoped stacks' and crystalline oxides' values were calculated beforehand in the DFT code, with the same PAW files. A threshold shift is the vacuum step of a blank, which is the same stack with a layer of HfO₂, less this stack's.", "check_against_measurements": "This method missed its check: for six elements, differences between mean shifts were 0.32 V off, where 0.25 was allowed and predicting no change gives 0.44. That supports a large change's direction, and not its size. The other quantities are unchecked. No measured shift was compared for Ba.", "limits": "There is no silicon channel, gate metal or fixed charge, and the layer was put at the interface by hand. The potentials have no explicit long-range electrostatics. PET-MAD's energies favour large dipoles more than r²SCAN's do, so it probably exaggerates differences between layers. The slab's free faces can set its gap. The melt's height is fixed by an assumed volume for each oxide, which the added thickness mostly repeats.", "note": "This is one small glass. Its step scatters from glass to glass by 0.6 to 1.2 V, depending on the layer, so only the mean of many is a prediction. A state's shares are as the DFT code divides it among the atoms, and another division would give other shares.", "zero_of_the_shifts": "The blank only adds HfO₂ to HfO₂, which should shift nothing, yet its vacuum step lies 0.26 ± 0.05 V from that of the stack with no layer, for an unknown cause. So the zero of these shifts is unsure by about that much, and those from the blank were mostly more negative than the measured ones.", "threshold_shift_of_all_cells_V": {"mean": -0.51, "standard_error": 0.082, "cells": 127, "mean_from_the_stack_with_no_layer": -0.246}, "r2SCAN": {"vacuum_step_hafnia_less_silica_eV": 0.646, "slab_gap_eV": 3.223, "highest_filled_state_shares": {"O": 0.95, "Si": 0.0, "Hf": 0.05, "Ta": 0.0, "Ba": 0.0}, "lowest_empty_state_shares": {"O": 0.34, "Si": 0.02, "Hf": 0.01, "Ta": 0.63, "Ba": 0.0}, "threshold_shift_V": -2.196, "largest_force_left_eV_per_angstrom": 0.41, "dopants": {"Ba": {"effective_coordination_number": 5.13, "oxygen_bond_angstrom": 2.651, "share_of_its_oxygens_on_Si": 0.45, "share_of_its_oxygens_on_Hf": 0.64}, "Ta": {"effective_coordination_number": 4.81, "oxygen_bond_angstrom": 1.937, "share_of_its_oxygens_on_Si": 0.22, "share_of_its_oxygens_on_Hf": 0.67}}, "Si_O_Si_bridges": 44, "oxygens_on_one_Si": 8, "O_O_bonds": 0}, "structure_from_the_learned_potentials": {"cell_angstrom": [10.5, 10.5, 30.0], "elements": "O O Si O O O O O O O Si O O O Si Si O O Si Si O O Si Si O O Si O Si Si O Si Si Si Si Si O Si Si O Si O Si O O O O O Si O O O O O O Si O O O O O O O Si O O Si O O O O O Hf O O Hf O O O O O Hf Hf Hf O Hf O O O O Hf O O O Hf O O Hf Hf O O O O O O O Hf O O O Hf Hf Hf O O O O O O O O Hf O O O Hf Hf Hf O Hf O Hf O O Hf O O O O Hf Hf Hf O O Ta Ta O Ta O Ta O O Ba O O O O O O Ba O O Ta O O O O O Ta", "tags": "0101110100101101000010010111110001110000000001010000111101111101111110002112122122111122222122111122112112122111211221212211211212222112112212211111111111111111111111111", "positions_angstrom": [[8.918, 8.432, 8.516], [6.614, 6.493, 15.374], [9.775, 1.052, 7.282], [8.002, 10.19, 10.29], [9.932, 8.209, 10.876], [5.694, 0.665, 11.237], [4.837, 8.443, 8.114], [8.819, 4.558, 11.684], [6.283, 1.078, 8.73], [0.777, 1.049, 6.695], [6.469, 7.875, 12.208], [5.702, 6.305, 5.685], [1.9, 7.114, 10.227], [4.932, 6.672, 10.094], [7.134, 6.383, 6.558], [1.048, 8.417, 10.787], [3.78, 4.45, 5.43], [2.109, 9.531, 5.57], [1.842, 8.138, 6.411], [5.511, 2.351, 8.084], [3.198, 9.371, 14.779], [2.535, 3.349, 7.384], [4.111, 5.93, 6.081], [7.862, 3.916, 10.535], [6.579, 3.515, 7.861], [0.914, 5.379, 11.73], [0.591, 0.964, 10.055], [2.823, 4.72, 16.035], [6.974, 8.08, 15.189], [8.572, 8.661, 10.087], [4.159, 5.885, 7.705], [8.142, 3.76, 7.583], [2.794, 3.078, 8.953], [10.323, 1.882, 13.072], [2.211, 5.592, 10.804], [10.158, 4.867, 12.595], [8.94, 2.442, 6.983], [2.239, 0.499, 6.268], [9.228, 8.556, 6.925], [8.087, 7.658, 6.156], [5.133, 6.892, 8.548], [8.111, 5.044, 6.558], [3.501, 2.99, 6.12], [4.367, 2.756, 9.153], [4.866, 2.257, 6.61], [1.132, 9.916, 10.118], [2.849, 6.98, 5.762], [6.316, 4.504, 10.76], [3.508, 9.333, 8.443], [3.264, 0.193, 7.549], [6.653, 6.576, 8.1], [2.259, 8.384, 7.98], [7.414, 7.81, 10.875], [0.172, 3.463, 13.194], [3.362, 0.199, 12.406], [4.441, 10.102, 11.379], [0.204, 7.961, 6.468], [2.33, 4.48, 9.649], [7.625, 2.3, 10.748], [5.865, 6.378, 12.499], [5.14, 8.782, 11.99], [8.583, 2.512, 20.633], [8.663, 4.085, 9.094], [6.952, 0.914, 10.207], [3.742, 9.782, 9.969], [10.4, 1.424, 11.475], [5.188, 5.587, 11.258], [1.834, 1.929, 9.621], [5.328, 1.22, 16.114], [9.102, 10.183, 6.673], [2.8, 1.732, 5.337], [9.939, 0.973, 8.902], [10.436, 7.827, 24.236], [3.184, 1.893, 20.012], [8.343, 6.292, 17.342], [6.935, 2.579, 24.239], [1.638, 4.487, 21.043], [1.688, 3.872, 24.61], [3.436, 1.104, 22.849], [2.33, 8.322, 19.843], [10.434, 9.079, 22.653], [3.436, 2.578, 24.236], [1.311, 4.893, 17.435], [0.503, 9.012, 20.385], [5.128, 4.812, 20.961], [10.325, 3.714, 20.53], [8.686, 1.434, 24.663], [3.436, 6.355, 22.851], [6.937, 6.354, 22.85], [8.684, 9.122, 24.611], [8.686, 5.242, 23.138], [8.738, 10.105, 20.978], [10.437, 6.356, 22.847], [1.685, 1.432, 24.661], [9.156, 2.622, 15.999], [0.691, 6.691, 16.436], [10.304, 4.88, 18.899], [8.97, 0.914, 19.415], [3.436, 7.828, 24.238], [5.185, 1.432, 24.662], [7.477, 7.401, 19.957], [5.822, 9.031, 15.734], [10.435, 1.105, 22.85], [0.253, 2.162, 19.298], [2.805, 1.301, 16.185], [5.186, 6.682, 24.663], [4.032, 10.073, 16.634], [6.935, 9.078, 22.654], [10.435, 3.829, 22.656], [2.867, 5.341, 18.909], [6.722, 9.215, 20.454], [6.158, 1.56, 17.979], [6.937, 7.827, 24.238], [5.839, 2.444, 19.717], [0.548, 8.715, 14.468], [5.182, 3.873, 24.611], [8.682, 3.874, 24.613], [3.514, 8.127, 17.118], [6.936, 1.105, 22.851], [4.96, 8.388, 19.811], [8.688, 6.682, 24.663], [5.186, 10.492, 23.138], [7.245, 10.446, 18.924], [10.49, 10.218, 18.874], [3.435, 3.828, 22.653], [3.396, 3.795, 20.37], [6.89, 3.796, 20.561], [1.684, 10.492, 23.135], [2.45, 10.307, 18.141], [5.185, 5.242, 23.138], [5.185, 9.122, 24.611], [8.684, 10.493, 23.138], [6.935, 3.827, 22.655], [2.171, 3.055, 17.789], [3.514, 10.246, 20.084], [1.684, 9.123, 24.609], [5.264, 3.515, 17.278], [8.72, 5.098, 20.949], [3.436, 9.077, 22.653], [10.436, 2.578, 24.239], [3.8, 7.17, 18.772], [1.685, 5.242, 23.138], [1.684, 6.682, 24.663], [1.0, 0.989, 13.753], [1.349, 1.292, 17.867], [10.081, 7.321, 15.14], [1.728, 8.557, 12.244], [6.736, 5.203, 16.978], [8.543, 8.274, 15.664], [1.968, 9.891, 13.575], [7.32, 4.667, 18.792], [7.203, 8.359, 13.543], [6.248, 1.795, 13.848], [8.993, 1.76, 14.007], [5.262, 0.01, 21.098], [0.065, 1.196, 16.555], [10.421, 4.001, 16.285], [4.41, 3.311, 14.474], [8.185, 1.908, 17.656], [3.966, 6.696, 14.97], [10.149, 7.399, 19.568], [7.478, 3.8, 15.798], [8.74, 6.262, 19.224], [9.856, 6.003, 13.744], [1.702, 10.485, 21.074], [3.616, 5.319, 11.679], [4.79, 0.163, 18.403], [5.268, 6.157, 17.618], [3.783, 3.031, 16.153]]}, "structure_after_r2SCAN": {"cell_angstrom": [10.5, 10.5, 30.0], "elements": "O O Si O O O O O O O Si O O O Si Si O O Si Si O O Si Si O O Si O Si Si O Si Si Si Si Si O Si Si O Si O Si O O O O O Si O O O O O O Si O O O O O O O Si O O Si O O O O O Hf O O Hf O O O O O Hf Hf Hf O Hf O O O O Hf O O O Hf O O Hf Hf O O O O O O O Hf O O O Hf Hf Hf O O O O O O O O Hf O O O Hf Hf Hf O Hf O Hf O O Hf O O O O Hf Hf Hf O O Ta Ta O Ta O Ta O O Ba O O O O O O Ba O O Ta O O O O O Ta", "tags": "0101110100101101000010010111110001110000000001010000111101111101111110002112122122111122222122111122112112122111211221212211211212222112112212211111111111111111111111111", "positions_angstrom": [[8.918, 8.432, 8.516], [7.118, 5.932, 15.165], [9.775, 1.052, 7.282], [7.945, 10.105, 10.311], [9.976, 8.238, 10.866], [5.679, 0.678, 11.19], [4.837, 8.443, 8.114], [8.883, 4.459, 11.711], [6.283, 1.078, 8.73], [0.777, 1.049, 6.695], [6.652, 7.707, 12.173], [5.702, 6.305, 5.685], [1.958, 7.116, 10.396], [4.94, 6.624, 10.086], [7.134, 6.383, 6.558], [1.089, 8.454, 10.892], [3.78, 4.45, 5.43], [2.109, 9.531, 5.57], [1.842, 8.138, 6.411], [5.511, 2.351, 8.084], [3.702, 8.509, 14.499], [2.535, 3.349, 7.384], [4.111, 5.93, 6.081], [7.915, 3.854, 10.555], [6.579, 3.515, 7.861], [0.972, 5.218, 11.747], [0.658, 0.875, 9.986], [3.252, 3.876, 15.737], [7.379, 7.55, 15.113], [8.609, 8.61, 10.092], [4.159, 5.885, 7.705], [8.142, 3.76, 7.583], [2.794, 3.078, 8.953], [10.562, 1.58, 12.988], [2.245, 5.549, 10.841], [10.249, 4.639, 12.622], [8.94, 2.442, 6.983], [2.239, 0.499, 6.268], [9.228, 8.556, 6.925], [8.087, 7.658, 6.156], [5.133, 6.892, 8.548], [8.111, 5.044, 6.558], [3.501, 2.99, 6.12], [4.367, 2.756, 9.153], [4.866, 2.257, 6.61], [1.216, 9.841, 9.996], [2.849, 6.98, 5.762], [6.371, 4.45, 10.693], [3.508, 9.333, 8.443], [3.264, 0.193, 7.549], [6.653, 6.576, 8.1], [2.259, 8.384, 7.98], [7.544, 7.611, 10.811], [0.23, 3.195, 13.122], [3.6, -0.091, 12.597], [4.546, 9.995, 11.401], [0.204, 7.961, 6.468], [2.348, 4.491, 9.626], [7.694, 2.234, 10.72], [5.92, 6.27, 12.45], [5.481, 8.775, 11.902], [8.991, 1.768, 20.341], [8.663, 4.085, 9.094], [6.955, 0.884, 10.198], [3.789, 9.713, 9.995], [10.468, 1.253, 11.388], [5.229, 5.498, 11.206], [1.859, 1.897, 9.568], [5.501, 0.462, 15.97], [9.102, 10.183, 6.673], [2.8, 1.732, 5.337], [9.939, 0.973, 8.902], [10.924, 7.034, 23.974], [3.618, 1.101, 19.781], [8.987, 5.664, 17.013], [7.423, 1.786, 23.976], [2.133, 3.665, 20.775], [2.176, 3.079, 24.348], [3.924, 0.31, 22.586], [2.794, 7.58, 19.628], [10.922, 8.285, 22.39], [3.924, 1.784, 23.974], [1.81, 4.042, 17.167], [0.894, 8.295, 20.18], [5.632, 4.131, 20.717], [10.818, 2.923, 20.286], [9.174, 0.64, 24.4], [3.924, 5.561, 22.588], [7.425, 5.56, 22.588], [9.172, 8.329, 24.348], [9.174, 4.448, 22.875], [9.257, 9.307, 20.699], [10.925, 5.563, 22.584], [2.173, 0.638, 24.398], [9.46, 1.927, 15.856], [1.212, 5.874, 16.37], [10.819, 4.086, 18.664], [9.325, 0.156, 19.156], [3.924, 7.035, 23.975], [5.673, 0.638, 24.4], [8.075, 6.662, 19.67], [6.194, 8.373, 15.764], [10.923, 0.312, 22.587], [0.66, 1.383, 19.009], [3.0, 0.226, 15.557], [5.674, 5.888, 24.4], [4.37, 9.174, 16.406], [7.423, 8.284, 22.391], [10.923, 3.036, 22.394], [3.36, 4.434, 18.649], [7.171, 8.383, 20.215], [6.425, 0.806, 17.818], [7.425, 7.033, 23.975], [6.159, 1.86, 19.467], [1.014, 8.242, 14.826], [5.67, 3.079, 24.348], [9.17, 3.08, 24.35], [3.878, 7.283, 16.974], [7.424, 0.311, 22.588], [5.482, 7.472, 19.599], [9.176, 5.888, 24.4], [5.674, 9.698, 22.875], [7.599, 9.72, 18.749], [10.869, 9.448, 18.601], [3.923, 3.035, 22.39], [3.94, 2.971, 20.16], [7.374, 3.132, 20.283], [2.172, 9.699, 22.873], [2.827, 9.564, 17.854], [5.673, 4.449, 22.876], [5.673, 8.329, 24.348], [9.172, 9.7, 22.875], [7.423, 3.034, 22.392], [2.601, 2.058, 17.324], [3.948, 9.492, 19.872], [2.172, 8.329, 24.346], [5.602, 2.73, 16.934], [9.228, 4.342, 20.671], [3.924, 8.283, 22.391], [10.924, 1.784, 23.976], [4.193, 6.35, 18.634], [2.173, 4.449, 22.876], [2.172, 5.888, 24.4], [1.277, 0.769, 13.606], [1.596, 0.424, 17.577], [10.468, 6.814, 15.361], [1.58, 8.729, 12.373], [7.237, 4.595, 16.701], [8.882, 7.867, 15.644], [2.314, 9.627, 13.933], [7.847, 4.009, 18.471], [7.465, 8.063, 13.502], [6.666, 0.792, 13.77], [9.246, 1.254, 13.882], [5.716, -0.797, 20.833], [0.282, 0.37, 16.292], [10.842, 3.182, 16.113], [4.808, 2.409, 14.154], [8.434, 1.181, 17.446], [4.33, 5.943, 14.819], [10.748, 6.635, 19.275], [7.846, 3.171, 15.558], [9.337, 5.517, 18.941], [10.073, 5.713, 13.848], [2.112, 9.732, 20.807], [3.675, 5.211, 11.666], [5.161, -0.682, 18.2], [5.698, 5.383, 17.355], [4.17, 2.147, 15.821]]}, "run_times": ["melt and quench of 2 cells with the learned potential PET-MAD, 64 runs (169 atoms): 2,035 to 5,130 s each on 4 vCPUs (AMD EPYC, Intel Xeon).", "r²SCAN relaxation, 128 runs (169 atoms): 124 to 1,449 s each on 16 vCPUs (AMD EPYC, Intel Xeon).", "HSE06 single point, 4 runs (169 atoms): 440 to 736 s each on 16 vCPUs (AMD EPYC, Intel Xeon)."]}